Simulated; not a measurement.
{"formula": "Sc2Ni21B6", "space_group": "Fm-3m", "property": "magnetocrystalline anisotropy and orbital moments", "method": {"name": "r²SCAN with spin–orbit coupling, by second variation with a local stand-in for r²SCAN's exchange–correlation kernel in the spins' response", "program": "dft", "known_error": "We haven't tested its orbital moments against measurements."}, "notes": ["Orbital moments are means over a site's atoms, within atomic spheres, in second variation, and positive where parallel to the atom's spin.", "The finest k-mesh has 125 points, with 159 empty bands and a smearing of 0.1 eV.", "An element's sites are numbered as they come in the structure."], "caution": "The crystal's structure or ground state is in some doubt; see the notes after the results.", "structure": {"cell": {"a": 10.463}, "sites": [["Sc", "8c", 0.25, 0.25, 0.25], ["Ni", "4a", 0, 0, 0], ["Ni", "32f", 0.3854, 0.3854, 0.3854], ["Ni", "48h", 0, 0.1691, 0.1691], ["B", "24e", 0.2708, 0, 0]], "relaxed_in": "r²SCAN", "starting_structure": "a measured one from the Crystallography Open Database"}, "values": {"anisotropy_constant_MJ_per_m3": null, "orbital_moments_μB": {"spins along a": {"Ni1": 0.04, "Ni3": 0.004}}}, "ground_state": {"method": "r²SCAN", "program": "dft", "energy_above_hull_meV_per_atom": 0, "magnetic_order": "ferromagnetic"}, "notes_on_the_results": {"notes": ["Spin–orbit coupling is added to the collinear state by second variation. In r²SCAN the spin moments within atomic spheres are Ni1 0.45, Ni3 0.08 μB.", "The crystal and its order are cubic, so to second order in the coupling no direction is favoured. The fourth-order constant that is left isn't calculated. In a metal it is usually some hundredths of a MJ/m³, but can be much more where an atom has a large orbital moment.", "The remaining notes are on the crystal's structure and ground state.", "DFT often gives a metal weak moments that the real one lacks, so this one's may not be real."]}, "run_times": {"this_property": ["r²SCAN single point with force-theorem magnetic anisotropy (29 atoms, 5×5×5 k-mesh, spin-polarised): 62 s on 16 vCPUs (AMD EPYC)."]}}